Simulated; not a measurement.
{"material": "amorphous In₆₂Zn₃₈ oxide", "family": "amorphous oxide semiconductors", "design": {"base": "In", "second": "Zn", "second_percent": 38, "third": null, "third_percent": 0, "fourth": null, "fourth_percent": 0}, "nominal_atomic_percent": {"In": 26.84, "O": 56.71, "Zn": 16.45}, "method": "One cell of this glass, which learned potentials quenched from the melt and DFT then relaxed. One cell's values scatter about the glass's. Springs kept the hot anions from pairing. So fast a quench leaves more disorder than a real glass has, and the composition may really crystallise or unmix. VASP then calculated the cells in r²SCAN+rVV10 at one k-point, without spin. A cell counts as relaxed if no force is over 0.15 eV/Å. A learned potential proposes how the ions follow a strain or a field, and directions in which it slides are pinned. That can leave one cell's modulus a fifth too high. The moduli are Voigt's averages, an upper bound. Neighbours are counted within 1.32 times the cation's usual distance to its three nearest anions, and their means are over the cations. The mean bond length averages each kind of bond's median. The formation energy is from the elements' crystals and molecules, whose runs had their own cutoff and k-meshes, with no correction. The electrons' responses are plain r²SCAN's. The spectrum is of independent electrons on a finer mesh, with the empty bands raised by HSE06's shift. Tauc's line is fitted where α is 30,000 to 200,000 per cm, and no gap is given where it ends well below the cells' lowest transitions. The index is at 633 nm, from ε∞ in a finite field, with that spectrum's dispersion.", "check_against_measurements": {"summary": "Against measurements on dense films and bulk glasses of oxides and oxynitrides, this method's mean error, and its root-mean-square error in a change, were: density 1% low and 5% (45 cases); Young's modulus 18% low and 21% (29 cases); index 1% high and 3% (34 cases); dielectric constant κ 3% low and 37% (76 cases); Tauc gap 13% low and 23% (31 cases, and 1 with no value). Over amorphous materials of all sorts, they were 1% high and 2% for 50 bond lengths, and 1% high and 13% for 53 coordination numbers. No formation energy or thermal conductivity was compared.", "properties": {"density": {"bar": "met", "least_change_taken_as_resolved": "12%"}, "Young's modulus": {"bar": "missed, with an error in a change of 21% (23% among films), against a bar of 11% and 64% for predicting no change", "least_change_taken_as_resolved": "26%"}, "refractive index": {"bar": "missed, with an error in a change of 4.1% among films, against a bar of 3.5% and 19% for predicting no change", "least_change_taken_as_resolved": "7%"}, "dielectric constant κ": {"bar": "missed, with an error in a change of 37% (45% among films), against a bar of 15% and 90% for predicting no change", "least_change_taken_as_resolved": "57%"}, "mean bond length": {"bar": "missed, with an error in a change of 2.7% among films, against a bar of 2% and 22% for predicting no change", "least_change_taken_as_resolved": "4%"}, "mean coordination number": {"bar": "missed, with an error in a change of 13% (15% among films), against a bar of 10% and 69% for predicting no change", "least_change_taken_as_resolved": "17%"}}}, "atoms_in_the_cell": {"In": 26, "O": 55, "Zn": 16}, "density_g_per_cm3": 6.38, "youngs_modulus_gpa": 110.491, "mean_coordination": 5.071, "mean_bond_length_angstrom": 2.097, "formation_energy_ev_per_atom": -1.699, "bulk_modulus_gpa": 118.728, "shear_modulus_gpa": 41.078, "failures": [], "structure_from_the_learned_potential": {"cubic_cell_side_angstrom": 10.875, "positions_angstrom": {"In": [[3.36, 8.678, 10.326], [1.359, 10.313, 4.641], [6.487, 7.853, 0.887], [5.322, 5.632, 6.243], [9.424, 10.608, 2.011], [6.035, 8.853, 8.582], [6.534, 2.837, 4.873], [7.876, 2.613, 2.05], [4.642, 2.994, 7.318], [4.922, 10.686, 5.456], [8.713, 3.578, 7.266], [1.257, 8.272, 1.952], [7.697, 0.564, 7.427], [1.129, 2.519, 2.142], [9.51, 5.732, 1.133], [3.132, 2.596, 4.398], [8.176, 6.626, 8.733], [2.48, 7.942, 6.665], [3.161, 5.578, 1.682], [0.714, 6.947, 9.914], [3.539, 10.806, 2.215], [9.994, 2.29, 4.606], [10.387, 3.218, 9.954], [5.361, 0.642, 10.372], [0.675, 5.51, 4.378], [6.805, 8.102, 5.42]], "O": [[6.969, 10.716, 9.297], [6.686, 6.126, 4.573], [3.941, 4.397, 0.076], [7.71, 8.225, 9.94], [3.101, 10.069, 6.236], [8.378, 4.687, 9.098], [8.455, 1.865, 5.971], [10.145, 1.685, 2.575], [0.225, 5.079, 10.688], [2.746, 9.182, 3.341], [8.699, 2.113, 8.835], [9.846, 6.112, 3.215], [8.381, 3.539, 3.918], [7.986, 8.881, 2.152], [7.438, 6.025, 1.236], [5.622, 9.197, 4.064], [0.293, 0.949, 5.782], [9.229, 9.899, 7.806], [2.914, 2.039, 6.453], [4.305, 10.017, 9.058], [2.009, 0.999, 3.321], [1.166, 2.259, 0.045], [4.673, 1.079, 3.8], [0.158, 3.562, 7.988], [4.273, 7.374, 5.682], [6.738, 4.041, 6.702], [1.523, 6.129, 6.149], [9.785, 4.835, 5.919], [1.928, 6.536, 3.088], [2.394, 7.11, 0.454], [2.102, 9.917, 0.658], [5.28, 9.805, 1.06], [4.853, 6.77, 2.25], [9.029, 3.618, 0.677], [10.189, 6.933, 8.206], [5.107, 7.433, 10.055], [5.852, 1.451, 6.454], [3.861, 1.424, 0.805], [7.709, 0.708, 2.816], [4.597, 3.846, 5.23], [8.831, 7.859, 5.228], [4.269, 4.959, 7.936], [10.477, 7.645, 0.694], [6.062, 3.564, 2.803], [2.972, 3.592, 2.455], [6.436, 2.313, 0.331], [4.111, 1.869, 8.997], [2.16, 7.891, 8.731], [1.301, 0.578, 8.566], [0.689, 9.019, 6.19], [6.642, 7.109, 7.411], [0.889, 3.449, 4.153], [9.979, 10.765, 0.043], [10.758, 9.418, 3.174], [6.45, 9.754, 6.685]], "Zn": [[9.872, 8.264, 6.741], [3.003, 2.717, 10.35], [8.509, 5.458, 4.607], [4.104, 7.81, 3.762], [0.238, 5.38, 7.309], [1.163, 2.181, 7.16], [4.799, 3.014, 1.48], [6.28, 5.489, 2.746], [7.543, 3.249, 10.051], [9.293, 8.03, 3.362], [3.144, 0.328, 7.913], [0.09, 10.583, 7.37], [8.779, 9.891, 9.775], [6.474, 10.189, 2.651], [4.503, 5.665, 9.63], [0.955, 0.248, 10.464]]}}, "structure_relaxed_by_dft": {"cubic_cell_side_angstrom": 10.853, "positions_angstrom": {"In": [[3.366, 8.663, 10.319], [1.351, 10.301, 4.633], [6.465, 7.833, 0.892], [5.315, 5.619, 6.234], [9.393, 10.59, 2.018], [6.028, 8.837, 8.559], [6.513, 2.813, 4.851], [7.862, 2.619, 2.045], [4.622, 2.984, 7.301], [4.911, 10.663, 5.441], [8.697, 3.573, 7.246], [1.249, 8.257, 1.958], [7.689, 0.558, 7.409], [1.11, 2.529, 2.13], [9.499, 5.712, 1.122], [3.118, 2.597, 4.383], [8.16, 6.612, 8.736], [2.484, 7.937, 6.653], [3.157, 5.567, 1.676], [0.718, 6.943, 9.892], [3.529, 10.788, 2.211], [9.973, 2.299, 4.6], [10.375, 3.203, 9.932], [5.346, 0.643, 10.344], [0.684, 5.507, 4.377], [6.778, 8.079, 5.403]], "O": [[6.956, 10.699, 9.279], [6.661, 6.108, 4.565], [3.937, 4.38, 0.076], [7.69, 8.209, 9.933], [3.091, 10.044, 6.213], [8.353, 4.67, 9.084], [8.431, 1.852, 5.948], [10.117, 1.68, 2.573], [0.241, 5.07, 10.656], [2.734, 9.171, 3.34], [8.697, 2.096, 8.807], [9.845, 6.087, 3.195], [8.365, 3.547, 3.91], [7.961, 8.874, 2.148], [7.434, 6.011, 1.237], [5.604, 9.18, 4.049], [0.282, 0.948, 5.773], [9.203, 9.859, 7.791], [2.91, 2.024, 6.431], [4.297, 9.994, 9.03], [2.001, 1.006, 3.307], [1.162, 2.249, 0.043], [4.677, 1.089, 3.784], [0.165, 3.556, 7.972], [4.281, 7.369, 5.679], [6.722, 4.027, 6.685], [1.538, 6.124, 6.144], [9.778, 4.822, 5.902], [1.949, 6.535, 3.101], [2.387, 7.099, 0.46], [2.094, 9.896, 0.663], [5.252, 9.776, 1.045], [4.85, 6.763, 2.231], [9.035, 3.608, 0.682], [10.167, 6.917, 8.2], [5.101, 7.417, 10.032], [5.835, 1.442, 6.447], [3.848, 1.419, 0.798], [7.682, 0.722, 2.832], [4.58, 3.847, 5.214], [8.801, 7.793, 5.206], [4.241, 4.946, 7.916], [10.451, 7.634, 0.695], [6.045, 3.554, 2.796], [2.955, 3.596, 2.448], [6.434, 2.293, 0.338], [4.106, 1.867, 8.979], [2.161, 7.89, 8.716], [1.293, 0.578, 8.547], [0.684, 8.995, 6.171], [6.631, 7.084, 7.398], [0.89, 3.446, 4.15], [9.95, 10.764, 0.051], [10.728, 9.404, 3.177], [6.449, 9.732, 6.662]], "Zn": [[9.851, 8.226, 6.71], [2.986, 2.717, 10.319], [8.495, 5.468, 4.604], [4.081, 7.786, 3.75], [0.248, 5.372, 7.303], [1.159, 2.175, 7.142], [4.784, 3.003, 1.481], [6.269, 5.473, 2.746], [7.533, 3.219, 10.023], [9.273, 8.0, 3.34], [3.136, 0.325, 7.895], [0.084, 10.55, 7.356], [8.767, 9.866, 9.765], [6.448, 10.182, 2.646], [4.491, 5.651, 9.609], [0.952, 0.24, 10.444]]}}, "run_times": ["melt and quench on the learned potential PET-MAD-S 1.6 (with VASP's single points, to correct its pressure), 4 runs (97 atoms): 2,815 to 4,281 s each on 16 vCPUs (AMD EPYC, Intel Xeon).", "r²SCAN+rVV10 relaxation in VASP, 6 runs (97 atoms): 773 to 3,843 s each on 16 vCPUs (AMD EPYC, Intel Xeon).", "r²SCAN response to a field in VASP, 4 runs (97 atoms): 2,979 to 3,951 s each on 16 vCPUs (AMD EPYC, Intel Xeon).", "r²SCAN+rVV10 force constants in VASP, 4 runs (97 atoms): 1,515 to 5,203 s each on 16 vCPUs (AMD EPYC, Intel Xeon).", "r²SCAN+rVV10 elastic constants in VASP, 6 runs (97 atoms): 2,297 to 3,698 s each on 16 vCPUs (AMD EPYC, Intel Xeon).", "HSE06 levels in VASP, 4 runs (97 atoms): 261 to 510 s each on 16 vCPUs (AMD EPYC, Intel Xeon).", "r²SCAN optical spectrum in VASP, 4 runs (97 atoms): 1,716 to 2,182 s each on 16 vCPUs (AMD EPYC, Intel Xeon).", "melt and quench on the learned potential PET-MAD-S 1.6, 2 runs (97 atoms): 3,447 to 5,410 s each on 16 vCPUs (AMD EPYC, Intel Xeon)."]}